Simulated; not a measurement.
{"formula": "Sc5PdGa2", "space_group": "I4/mcm", "property": "plasma frequency and Fermi velocity", "method": {"name": "r²SCAN", "program": "The DFT code and BoltzTraP2 26.3.1", "known_error": "In our tests on 28 metals, its plasma frequencies missed the measured ones by 13% in the median and were mostly too high, most of all in the magnets Fe and FeSn, at 1.7 and 2.6 times the measured."}, "notes": ["BoltzTraP2 interpolated the bands from 452 irreducible k-points. The sums over the Fermi surface are at 300 K, without spin–orbit coupling. The plasma frequency is Drude's, unscreened. All electrons are taken to have one mean free path λ, which isn't calculated. Correlations that make electrons heavier are left out."], "values": {"plasma_frequency_eV": 1.78, "rms_fermi_velocity_1e5_m_per_s": 1.89, "resistivity_times_mean_free_path_1e-16_ohm_m2": 32.1, "lowest_plasma_frequency_eV": 1.51, "highest_plasma_frequency_eV": 1.89, "resistivity_times_mean_free_path_along_best_axis_1e-16_ohm_m2": 29.9, "resistivity_times_mean_free_path_along_worst_axis_1e-16_ohm_m2": 37.9}, "structure": {"cell": {"a": 7, "c": 13.457}, "sites": [["Sc", "4c", 0, 0, 0], ["Sc", "16l", 0.1703, 0.6703, 0.148], ["Pd", "4a", 0, 0, 0.25], ["Ga", "8h", 0.374, 0.874, 0]], "relaxed_in": "r²SCAN", "starting_structure": "a calculated one from the Alexandria database"}, "ground_state": {"method": "r²SCAN", "program": "dft", "energy_above_hull_meV_per_atom": 62, "magnetic_order": "none"}, "notes_on_the_results": {"notes": ["The plasma frequency is 1.89 eV in the ab plane and 1.51 along c, with a root mean square of 1.78. On their own k-mesh, these sums have 0.70 states per eV and atom at the Fermi level.", "The resistivity times λ is 29.9 × 10⁻¹⁶ Ω m² in the ab plane and 37.9 along c, with a harmonic mean of 32.1."]}, "run_times": {"this_property": ["r²SCAN single point with band energies, 7 runs (16 atoms, 147 k-points): from 12 s (bands at 84 k-points) to 84 s (bands at 320 k-points) on 16 vCPUs, summing to 4.6 min.", "BoltzTraP2, band interpolation and Boltzmann transport, 4 runs (16 atoms): from 2 s (10 bands, 30 irreducible k-points) to 3 s (11 bands, 452 irreducible k-points) on 4 vCPUs (AMD EPYC), summing to 10 s.", "Together these used 74 vCPU-minutes."]}}